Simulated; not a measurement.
{"step": "Rh(acac)(CO)2* → Rh(CH3C(O)CHC(CH2)O)(CO)2* + H*", "covered_by": "Si*, 16 in the cell, or 10.2 a nm²", "abbreviations": {"acac": "acetylacetonate, C5H7O2"}, "face": "Rh(111)", "about": "Part of a network of reactions for the thermal atomic layer deposition of Rh on itself. The slab was cut from the crystal at rev-vdW-DF2's lattice (a = 3.811 Å), and is 6.6 Å thick, with its lowest 50% of atoms held. In rev-vdW-DF2's tests of this slab with Cl, CO and an adatom, a finer k-mesh than the energies' moved an energy of adsorption by up to 0.01 eV (0.6%), a wider cell (where the site was the same) by 0.04 eV (2.1%), and more held layers by 0.06 eV (3.0%), where the percentages are of those energies' mean size. The clean slab has no moment in rev-vdW-DF2, but r²SCAN+rVV10 has a magnetic state that is 3 meV an atom lower, which isn't used.", "method": "Plane-wave PAW DFT in our DFT code. rev-vdW-DF2 made the structures and vibrations, from starts that learned potentials proposed, and r²SCAN+rVV10, optB88-vdW and RPBE are single points on those structures. optB88-vdW is close kin to rev-vdW-DF2, so their agreement shows little. RPBE has no dispersion, so it binds large fragments too weakly, to the slab and to each other. A star marks what is adsorbed. Energies are electronic, with no zero-point energy unless they say so. PET-MAD ran with D3 dispersion. The slab is Rh100, with its lowest 50 atoms held, in a cell of 1.57 nm² by 27.5 Å, with a dipole correction. Its k-mesh is 2×2 shifted for structures and 3×3 for energies, which are extrapolated from a Gaussian smearing of 0.2 eV. Each energy had a search for lower electronic states. rev-vdW-DF2's also tested for a magnet, and the other methods have spin only where it found one. In a bond or a structure the slab's atoms are marked (s) and the layer's (l), and z is from the slab's highest atom under the layer alone. Atoms count as bonded within 1.22 times the sum of their covalent radii plus 0.1 Å, and hollows of different stacking aren't told apart. Wavenumbers are with the slab held still, so by the reduced mass the stretch of a bond to one of its atoms is too low, by up to about half where that atom is much the lighter. The layer is held still too, so the stretch of a heavy atom's bond to one of its light atoms can be several times too low. The layer serves as the surface. Its atoms stay near their places in the lowest arrangement found in which all touch the slab, and none of the slab's moves by over about 1.8 Å. Each energy is taken against that layer alone. Whatever the equation names is added to the whole layer. Whether such a layer would form, or last at a process's temperature, isn't tested here. Each reactant and product is at its lowest found, in a cell of its own with the whole layer.", "the_layer_alone_in_rev-vdW-DF2": {"copies_by_their_bonds": {"Si to 3 Rh": 16}, "contacts_of_bonding_length_between_copies": {"Si–Si": 19}}, "search": "The learned potential PET-MAD began 18 scans and 40 guesses with the bonds half made, and refined the lowest. DFT tried 2 of its lowest paths, and a lower one may exist. Moves between sites are taken to be faster than the step.", "known_errors": ["Against 15 barriers of small molecules on Ru, Rh, Ir and NiAl, derived from measurements (three are those of functionals that match molecular beams, one of them RPBE), the mean absolute error was 0.41 eV (46% of the mean size) in rev-vdW-DF2, 0.50 (55%) in r²SCAN+rVV10, 0.35 (39%) in optB88-vdW and 0.16 (18%) in RPBE. On average rev-vdW-DF2 put the 7 from the gas 0.56 eV (77%) too low, the 5 splittings on the surface 0.29 eV (31%) too low and the 3 recombinations 0.28 eV (22%) too high. In rev-vdW-DF2, 29 differences between them of over 0.2 eV (0.87 on average) were 58% off, and 86% had the right sign. So rev-vdW-DF2 missed our pass mark (0.2 eV and 25%, with differences under 50% off and 85% right in sign). RPBE met it. Trends between faces are barely tested. No measured case had a halogen, a precursor or a large ligand, or was on Mo or a silicide.", "In all 26 whole reactions that were checked against tabulated enthalpies (of metal halides, carbonyls and RuO₄), all four methods put the way from the gaseous precursor to the film too far uphill, by a mean 1.6 to 1.9 eV a molecule (47% to 57% of the mean size). Their spread doesn't show this error, and how it's shared among the steps is unknown.", "That check is of clean faces. Among spectators only two values were checked, water's binding among O on Ru and CO's barrier to burning among O on Rh (with 0.44 of a layer, against the measured 0.5), and the mean absolute error was 0.18 eV (20% of the mean size) in rev-vdW-DF2, 0.33 (37%) in r²SCAN+rVV10, 0.18 (21%) in optB88-vdW and 0.27 (30%) in RPBE. These are too few for a pass.", "A lower arrangement may exist. A fragment that is no step's reactant has seldom had such a start.", "Of 161 random states and tops on covered faces, a search twice as long from another seed found one lower by over 0.1 eV for 29 (18%), by 1.12 eV at most, and only a higher one for 25. It found one for 1 of the 2 that had none.", "In 14 random cases with no spin in the narrower cells, VASP's r²SCAN+rVV10 gave the saddles' heights over their two ends within 0.008 eV of this program's on average (1.0% of their mean size), and 0.04 eV at worst."], "outcome": "The top is a saddle that was converged on DFT's forces, with a negative curvature along its mode. DFT relaxations from its two sides gave the structures before and after it. Those could stop at 0.05 eV/Å, so either may be a shelf and no true minimum.", "top_above_the_reactants_eV": {"covered": {"rev-vdW-DF2": 1.05, "r²SCAN+rVV10": 1.04, "optB88-vdW": 1.07, "RPBE": 1.15, "range": "0.11 eV, 10% of their mean size (0.03 eV without RPBE)"}, "clean": {"rev-vdW-DF2": 0.35, "r²SCAN+rVV10": 0.33, "optB88-vdW": 0.43, "RPBE": 0.42}}, "top_above_the_free_molecule_eV": {"covered": {"rev-vdW-DF2": -1.94, "r²SCAN+rVV10": -2.65, "optB88-vdW": -1.96, "RPBE": -0.43, "range": "2.22 eV, 127% of their mean size (0.71 eV without RPBE)", "signs": "agree"}, "clean": {"rev-vdW-DF2": -2.92, "r²SCAN+rVV10": -3.62, "optB88-vdW": -2.84, "RPBE": -0.25}}, "rise_of_the_top_from_the_clean_face_eV": {"rev-vdW-DF2": 0.99, "r²SCAN+rVV10": 0.97, "optB88-vdW": 0.88, "RPBE": -0.18, "range": "1.17 eV, 155% of their mean size (0.11 eV without RPBE)", "signs": "differ, but only by RPBE's"}, "rates": {"about": "By transition-state theory, at kT/h over the highest in free energy of the top and the two sides, with no tunnelling, diffusion or count of equivalent paths. Where two fragments meet, a constant is per site, and is to be multiplied by both coverages. The adsorbate's atoms vibrate harmonically on a rigid slab, with imaginary modes and those under 50 cm⁻¹ raised to that, which understates the entropy of what is loosely bound. They leave out the layer's own vibrations and the entropy of its arrangements. The products apart have no energy here, so no rise to them is counted.", "°C": [200, 300, 400], "forward": {"rev-vdW-DF2_zero_point_change_to_the_top_eV": -0.16, "rev-vdW-DF2_prefactor_over_the_top_at_300_°C_per_s": "1.5e+12", "log10_rate_constant_per_s": {"rev-vdW-DF2": [2.7, 4.4, 5.6], "r²SCAN+rVV10": [2.8, 4.5, 5.7], "optB88-vdW": [2.5, 4.2, 5.5], "RPBE": [1.6, 3.5, 4.8], "range": [1.2, 1.0, 0.9], "range_without_RPBE": [0.3, 0.3, 0.2]}}, "from_the_gas": {"about": "Of an ideal gas that is trapped at every collision, and then either leaves or takes this step, on 15 sites a nm².", "collisions_per_site_and_s_at_10_Pa": [5000.0, 4600.0, 4200.0], "log10_chance_per_collision": {"rev-vdW-DF2": [0.0, 0.0, 0.0], "r²SCAN+rVV10": [0.0, 0.0, 0.0], "optB88-vdW": [0.0, 0.0, 0.0], "RPBE": [-0.1, -0.7, -1.2], "range": [0.1, 0.7, 1.2], "range_without_RPBE": [0.0, 0.0, 0.0]}}}, "in_rev-vdW-DF2": {"apart": {"Rh(acac)(CO)2*": "Rh to 3 Si; O to 1 Si"}, "along_the_path": {"before": {"eV_against_the_top_on_the_structures_mesh": -1.04, "parting_C2–H3_Å": 1.11, "bonded": "Rh to 3 Si; O to 1 Si"}, "top": {"eV_against_the_top_on_the_structures_mesh": 0.0, "parting_C2–H3_Å": 1.74, "bonded": "Rh to 3 Si; H to 1 Si; O to 1 Si"}, "after": {"eV_against_the_top_on_the_structures_mesh": -0.25, "parting_C2–H3_Å": 2.91, "bonded": "Rh to 3 Si; H to 1 Si; O to 1 Si"}}, "at_the_top": {"bonds_to_the_slab_Å": {"Rh1–Si(l)": [2.38, 2.47, 2.47], "H3–Si(l)": [1.61], "O7–Si(l)": [1.65]}, "own_bonds_Å": {"C2–C6": 1.39, "C6–O7": 1.37, "C6–C8": 1.41, "C8–C10": 1.4, "C10–C11": 1.51, "Rh1–O15": 2.19, "C10–O15": 1.28, "Rh1–C16": 1.94, "C16–O17": 1.15, "Rh1–C18": 1.95, "C18–O19": 1.15}, "bader_charge_e": -1.69, "bader_charges_e": {"Rh1": 0.04, "C2": -0.08, "C6": 0.51, "O7": -1.37, "C8": -0.03, "C10": 0.77, "C11": 0.01, "O15": -1.1, "C16": 0.98, "O17": -1.11, "C18": 1.01, "O19": -1.1}, "work_function_eV": {"the_layer_alone": 5.13, "with_it": 4.52}, "wavenumbers_cm-1": "657i 25 43 53 60 69 78 94 106 110 130 161 168 181 197 218 266 336 354 363 390 395 407 419 439 497 543 556 637 648 675 774 800 870 915 946 981 997 1009 1174 1234 1292 1338 1356 1402 1426 1445 1468 1548 2004 2034 2943 3005 3041 3045 3101 3143", "structure_Å": "Rh1 0.00 0.00 3.56; C2 4.57 4.07 4.32; H3 3.41 4.77 3.23; H4 4.55 4.77 5.15; H5 5.41 4.15 3.62; C6 3.85 2.89 4.40; O7 3.91 2.02 3.34; C8 2.94 2.61 5.44; H9 2.99 3.29 6.29; C10 1.92 1.65 5.43; C11 0.91 1.68 6.55; H12 0.02 2.25 6.24; H13 1.31 2.16 7.45; H14 0.58 0.66 6.80; O15 1.82 0.78 4.50; C16 -1.49 0.85 4.47; O17 -2.44 1.29 4.93; C18 0.08 -1.75 4.41; O19 0.09 -2.81 4.85; Si(l) 0.11 1.64 1.72; Si(l) 1.46 -0.73 1.71; Si(l) -1.27 -0.73 1.69; Si(l) 2.83 4.93 1.74; Si(l) 4.05 2.21 1.70"}}, "notes": ["Rh(acac)(CO)2* is bound differently on the clean face (Rh to 3 Rh; C to 1 Rh (×4); O to 1 Rh), so the two faces' values are of unlike states.", "The two faces' tops are bound in unlike ways, so their difference includes a change of path."], "run_times": ["a search for a fragment's layers with the learned potential PET-MAD (133 atoms): 6,800 s on 16 vCPUs (Intel Xeon).", "anneals by molecular dynamics, and relaxations with a learned potential, and not DFT (116 atoms): 136 s on one shared H100.", "relaxations with a learned potential, and not DFT (116 atoms): 2 s on one shared H100.", "rev-vdW-DF2 relaxation of a slab in our DFT code, 4 runs (116 atoms): 105 to 143 s each on 16 vCPUs (AMD EPYC, Intel Xeon).", "rev-vdW-DF2 single point on a slab in our DFT code, with a search for lower electronic states, 3 runs (116 atoms): 72 to 1,750 s each on 16 vCPUs (AMD EPYC, Intel Xeon).", "a search for a fragment's poses with the learned potential PET-MAD (135 atoms): 3,171 s on 16 vCPUs (AMD EPYC).", "a search for a step's saddles with the learned potential PET-MAD (135 atoms): 2,588 s on 16 vCPUs (AMD EPYC).", "rev-vdW-DF2 search for a saddle and its ends in our DFT code, with the learned potential PET-MAD choosing the steps (135 atoms): 2,008 s on 16 vCPUs (AMD EPYC).", "r²SCAN+rVV10 single point on a slab in our DFT code, with a search for lower electronic states, 2 runs (116 to 135 atoms): 811 to 1,183 s each on 16 vCPUs (Intel Xeon).", "optB88-vdW single point on a slab in our DFT code, with a search for lower electronic states, 2 runs (116 to 135 atoms): 141 to 173 s each on 16 vCPUs (AMD EPYC, Intel Xeon).", "RPBE single point on a slab in our DFT code, with a search for lower electronic states, 2 runs (116 to 135 atoms): 132 to 378 s each on 16 vCPUs (Intel Xeon).", "a run of our DFT code that needed more memory (135 atoms): 2,030 s on 16 vCPUs (Intel Xeon).", "rev-vdW-DF2 single point on a slab in our DFT code, with a search for lower electronic states (135 atoms): 1,585 s on 32 vCPUs (Intel Xeon).", "rev-vdW-DF2 force constants of an adsorbate by finite differences in our DFT code, 4 runs (135 atoms): 1,241 to 3,076 s each on 16 vCPUs (AMD EPYC, Intel Xeon)."]}